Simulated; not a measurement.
{"formula": "Mn2Ni3Pt2", "space_group": "C2/m", "property": "magnetic moments under pressure", "method": {"name": "r²SCAN, from cells of slightly less and more volume with the shape and atoms relaxed, at 0 K", "program": "dft", "known_error": "In our tests of r²SCAN on three strongly magnetic metals, the net moment's fall with pressure was within 12% of the measured one in two of them, but three times too small in YFe₂, and in 29 crystals whose d ln m/d ln V was 1 or more, another meta-GGA found no magnetic order in half, and typically differed by a factor of two in the rest."}, "notes": ["The values leave out spin–orbit coupling.", "The remaining notes are on the crystal's structure and ground state.", "r²SCAN can give a metal moments that are too large, or that the real one lacks, and can choose the wrong order."], "structure": {"cell": {"a": 8.312, "b": 3.697, "c": 5.936, "beta": 98.2}, "sites": [["Mn", "4i", 0.2921, 0, 0.8493], ["Ni", "2a", 0, 0, 0], ["Ni", "4i", 0.1381, 0, 0.4304], ["Pt", "4i", 0.4232, 0, 0.281]], "relaxed_in": "r²SCAN", "starting_structure": "a calculated one from the Alexandria database"}, "values": {"log_moment_slope_with_log_volume": 1.02, "hydrostatic_bulk_modulus_GPa": 178}, "ground_state": {"method": "r²SCAN", "program": "dft", "energy_above_hull_meV_per_atom": 103, "magnetic_order": "antiferromagnetic"}, "notes_on_the_results": {"notes": ["With 2% less and more volume (steps of 0.02 in ln V), and the shape and atoms relaxed, in the same magnetic order, the pressure changes by +3.75 and −3.38 GPa, which is a bulk modulus of 178 GPa. Each 1% of volume changes a by 0.30%, b by 0.38% and c by 0.34%, and the angles too.", "The integral of the spin density's size, which is 1.46 μB per atom, changes by −2.05% when squeezed and by +2.02% when stretched, so d ln m/d ln V is 1.02."]}, "run_times": {"this_property": ["r²SCAN relaxation in a fixed cell, 9 runs (14 atoms, 490 k-points, spin-polarised): from 49 s (2 steps) to 1.8 min (3 steps) on 16 vCPUs (Intel Xeon), summing to 12 min."]}}